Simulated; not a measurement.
{"formula": "LiAg", "space_group": "I4_1/amd", "property": "relaxed structure and formation energy", "method": {"name": "r²SCAN", "program": "dft", "known_error": "On alloys and other crystals with few anions or none in our tests, it missed measured formation enthalpies by 0.05 eV per atom and volumes by 1.5% on average. Its competing phases and elements may have used any of our builds. Put on one zero, their energies agreed within 0.13 meV per atom in nine of ten, but about one magnetic run in fifty ended in another state."}, "notes": ["A learned potential took the relaxation's first steps, and DFT finished it. No distortion of lower symmetry was looked for, except any that an order of spins or orbitals brings, so the crystal may be unstable against one.", "The hull is built from a list of measured and predicted phases of these elements, in the same method. Most of those were relaxed by a learned potential and then loosely by DFT, which in a few left the potential's cell as it was.", "In our tests the cohesive energies of 22 transition metals missed by 0.4 eV per atom on average, and a compound carries its elements' errors in proportion.", "The states at the Fermi level are averaged over about 0.1 eV.", "The formation energy is relative to bcc Li and fcc Ag.", "The relaxed crystal is itself among the listed phases, one from the Materials Project."], "caution": "Some of these results are doubtful; see the notes after them.", "values": {"formation_energy_eV_per_atom": -0.154, "energy_above_hull_meV_per_atom": 17, "cohesive_energy_eV_per_atom": 2.38, "band_gap_eV": 0.0, "states_at_fermi_level_per_eV_per_atom": 0.32, "unenhanced_sommerfeld_coefficient_mJ_per_K2_per_mol_of_atoms": 0.75, "density_g_per_cm3": 5.8, "volume_Å3_per_atom": 16.45, "magnetic_order": "none", "dimensions_of_bonding": 3, "is_polar": false, "nearest_neighbours_Å": {"Ag–Ag": 2.78, "Li–Li": 2.78}, "neighbours": {"Li": "4 Li at 2.78 Å and 10 Ag (4 at 2.78, 2 at 3.06 and 4 at 3.28 Å)", "Ag": "4 Ag at 2.78 Å and 10 Li (4 at 2.78, 2 at 3.06 and 4 at 3.28 Å)"}, "lowest_mixture_of_other_formulas": [{"formula": "Li5Ag6", "space_group": "C2/m", "share_of_atoms": 0.717, "formation_energy_eV_per_atom": -0.16, "structure_is_by_analogy": true}, {"formula": "Li8Ag5", "space_group": "I-43m", "share_of_atoms": 0.283, "formation_energy_eV_per_atom": -0.155, "structure_is_from": "the Materials Project"}], "energy_above_that_mixture_meV_per_atom": 5}, "measured": ["Measured on LiAg (CsCl type, Pm-3m): density 5.99 g/cm³.", "Measured on LiAg (Pm-3m): volume 15.90 Å³/atom (diffraction)."], "structure": {"origin_choice": 2, "cell": {"a": 4.637, "c": 6.121}, "sites": [["Li", "4a", 0, 0.75, 0.125], ["Ag", "4b", 0, 0.25, 0.375]], "relaxed_in": "r²SCAN", "before_relaxation": {"source": "a calculated one from the Materials Project", "space_group": "I4_1/amd", "origin_choice": 2, "cell": {"a": 4.656, "c": 6.053}, "sites": [["Li", "4a", 0, 0.75, 0.125], ["Ag", "4b", 0, 0.25, 0.375]]}}, "notes_on_the_results": {"notes": ["In a separate calculation of its elastic constants at 0 K, a strain lowered the structure's energy, so it came out mechanically unstable. These values are for it undistorted.", "The crystal lies 17 meV per atom above another structure of this formula, one from Alexandria in space group I4_1/amd too, with much the same sites but 2% smaller in volume. That structure has a formation energy of −0.170 eV per atom and 16.1 Å³ per atom, and is listed with 4 atoms in its primitive cell. On its own mesh of k-points, that structure's gap is zero in r²SCAN.", "No lower state came from starting with parallel spins."]}, "run_times": {"relaxation_and_ground_state": ["r²SCAN single point, 4 runs (4 atoms): from 5 s (5×5×5 k-mesh, spin-polarised) to 8 s (8×8×8 k-mesh, spin-polarised, light settings) on 4 vCPUs (AMD EPYC), summing to 26 s.", "r²SCAN relaxation, 2 runs (4 atoms, 8×8×8 k-mesh, 6 steps): 9 to 10 s each on 4 vCPUs (AMD EPYC).", "r²SCAN relaxation (4 atoms, 15×15×15 k-mesh, 7 steps): 13 s on 16 vCPUs (AMD EPYC).", "r²SCAN single point with band energies (4 atoms, 9×9×9 k-mesh, bands at 307 k-points): 10 s on 4 vCPUs (AMD EPYC).", "Together these used 7.1 vCPU-minutes."]}}